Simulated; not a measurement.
{"formula": "C3H14FInN2O6P2", "space_group": "P-1", "property": "band gap", "method": {"name": "HSE06, without phonons or spin–orbit coupling, but for the values that name the coupling", "program": "dft"}, "notes": ["HSE06's band edges were sought on its k-mesh, at points where the ground state's bands lie at or near their edges, and where its own levels pointed to a narrower gap. So a place that symmetry doesn't fix is usually taken from those bands, and is only rough.", "Coordinates of k are in the reciprocal axes of the conventional cell."], "values": {"band_gap_eV": 6.89, "gap_type": "indirect, but nearly direct", "valence_top_at": "zone-boundary point k = (0, 0, 0.5)", "conduction_bottom_at": "Γ", "least_direct_gap_eV": 6.91, "least_direct_gap_at": "near k = (0, 0.04, −0.19)", "band_gap_with_spin_orbit_eV": 6.89}, "structure": {"cell": {"a": 5.422, "b": 10.146, "c": 10.235, "alpha": 113.26, "beta": 95.38, "gamma": 93.35}, "sites": [["N", "2i", 0.107, 0.1236, 0.4288], ["N", "2i", 0.3351, 0.0207, 0.1409], ["H", "2i", -0.0114, 0.1913, 0.2679], ["H", "2i", 0.055, 0.8429, 0.5217], ["H", "2i", 0.057, 0.3986, 0.5113], ["H", "2i", 0.082, 0.0143, 0.3651], ["H", "2i", 0.2378, 0.0253, 0.0514], ["H", "2i", 0.2197, 0.4351, 0.3846], ["H", "2i", 0.2264, 0.5933, 0.7423], ["H", "2i", 0.2505, 0.143, 0.5099], ["H", "2i", 0.2438, 0.9435, 0.1665], ["H", "2i", 0.2929, 0.607, 0.2056], ["H", "2i", 0.3829, 0.3859, 0.5143], ["H", "2i", 0.4244, 0.2423, 0.2167], ["H", "2i", 0.5076, 0.9859, 0.1162], ["H", "2i", 0.4641, 0.8357, 0.664], ["In", "2i", 0.2256, 0.2617, 0.8981], ["C", "2i", 0.1571, 0.2106, 0.343], ["C", "2i", 0.2072, 0.3679, 0.4452], ["C", "2i", 0.3782, 0.1648, 0.2621], ["P", "2i", 0.2106, 0.6107, 0.8845], ["P", "2i", 0.3235, 0.7533, 0.2998], ["O", "2i", 0.0382, 0.3281, 0.0835], ["O", "2i", 0.1197, 0.8261, 0.2434], ["O", "2i", 0.2256, 0.4636, 0.8874], ["O", "2i", 0.2945, 0.7682, 0.4498], ["O", "2i", 0.4163, 0.1838, 0.7094], ["O", "2i", 0.4301, 0.7198, 0.9757], ["F", "2i", 0.1938, 0.0484, 0.8899]], "relaxed_in": "r²SCAN+rVV10", "starting_structure": "a measured one from the Crystallography Open Database"}, "ground_state": {"method": "r²SCAN+rVV10", "program": "dft", "energy_above_hull_meV_per_atom": 59, "band_gap_eV": 5.68, "magnetic_order": "none"}, "notes_on_the_results": {"notes": ["Spin–orbit coupling doesn't change the gap in r²SCAN on this structure, and so is taken not to change HSE06's."], "on_the_method": {"known_error": "In our tests on 19 crystals other than halides to which it gave over 6 eV, HSE06 missed the measured gap, mostly an edge of absorption, by 0.65 eV on average, and was usually too narrow."}}, "run_times": {"this_property": ["HSE06 single point with band energies (58 atoms, 12 k-points, bands at 5 k-points): 2.0 min on 16 vCPUs (Intel Xeon).", "r²SCAN single point, 2 runs (58 atoms): 9 s (24 k-points) and 26 s (96 k-points) on 16 vCPUs (AMD EPYC).", "r²SCAN single point with band energies, 2 runs (58 atoms, 24 k-points): 11 s (bands at 25 k-points) and 23 s (bands at 80 k-points) on 16 vCPUs (AMD EPYC).", "r²SCAN+SOC single point with band energies (58 atoms, 24 k-points, with a search for the band edges over many further k-points): 28 s on 16 vCPUs (AMD EPYC).", "Together these used 58 vCPU-minutes.", "Of these, the runs added for a study of the band edges with spin–orbit coupling (methods run: r²SCAN, r²SCAN+SOC) used 26 vCPU-minutes.", "A calculation may also rest on runs that weren't added for it."]}}